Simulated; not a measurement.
{"film": "amorphous Ga₂O₃", "defect": "one added H", "method": "Plane-wave PAW DFT in VASP 6.6.1, with the potentials In_d, Ga_d_GW, Zn, O and H, at 450 eV, in a periodic amorphous cell of about 72 metal atoms, made self-consistent at the one k-point (¼, ¼, ¼). Each run begins with a rough one in PBEsol, which in a charged cell gives a BRMIX warning, as it starts from neutral atoms. Every run is a single point at a structure that r²SCAN relaxed in our DFT code, in a cell that a learned potential had quenched. A defect's structure is a minimum from a search about one site. It needn't be the lowest there, nor its charge the stable one. The cell has one defect for about 100 O, and a uniform background cancels any charge. Its O are matched to the perfect film's by the least movement, which also names any vacant site, and a distance from the defect is from the nearest of that site and its H. r²SCAN and LAK are meta-GGAs, and HSE06 is a screened hybrid. A hyperfine coupling, as ESR or ENDOR sees it, is between the cell's one unpaired electron and a nucleus, with the atoms at rest, scalar relativity and no spin–orbit coupling. It has an isotropic (Fermi contact) part and a dipolar one, and its principal values include both. The core's polarisation is included for O, and left out for the metals. The nuclear g-factors are 5.586 for ¹H, −0.758 for ¹⁷O, 1.231 for ¹¹⁵In, 1.344 for ⁶⁹Ga and 0.350 for ⁶⁷Zn, from PySCF's table. An atom's spin is that within its own sphere, so the atoms' spins add up to less than one, and H's small sphere holds only about 37% of a neutral H atom's. The spread is the share of the atoms over which the spin lies, by the participation ratio of their spins' sizes. The pattern's standard deviation is that in field of all the ESR lines together, resolved splittings included, from the couplings of all the cell's In, Ga and H, taken as those isotopes, over all directions, at a g of 2 and in a much greater field. It isn't one line's width, and where one nucleus gives most of it, ESR may see separate lines. In, Ga and Zn count as bonded to O within 2.65, 2.35 and 2.5 Å, and to H within 2.45, 2.2 and 2.25, and H to O within 1.3.", "film's_making": "The film is modelled by 8 cubic, periodic and stoichiometric cells of 180 atoms, with no surface and no hydrogen of their own. A learned potential cooled each from a melt, at 10 K/ps from 1,900 to 700 K, at no pressure. r²SCAN relaxed the cells to zero pressure, though a cube keeps a shear stress of about 1 GPa, and aged them: it put a vacancy (neutral, and +2) or a proton at each O, or a hydride beside each metal atom, relaxed, undid that and relaxed again, and kept any form that was over 0.04 eV lower with no O–O or metal–metal bond. A wider search can still find lower ones. A sputtered or ALD film isn't made so, and its structure may differ.", "known_errors": "Such a form is almost never the stable one, and many sites have none. Of about 2,100, 99% lay over the mean of the two neighbouring charges in HSE06, and a neutral H atom by 1.7 to 3.2 eV. In eight small radicals in r²SCAN, each element's largest principal values were on average within 3% of those of PySCF with all electrons. In another, whose spin lies in a p orbital of O, r²SCAN's isotropic part there was 50% too large, and HSE06's 4%. At a Zn with spin in its d shell, the core's term that is left out can exceed the isotropic coupling. In six defects' cells in r²SCAN, four k-points moved the largest isotropic coupling by at most 3%, though in three the gap closed, so a larger cell, which wasn't tried, might not hold the electron so. LAK's and HSE06's values are at r²SCAN's structure, and would differ at their own. No second code has repeated a film.", "lab_check": "Against the largest principal values at ten nuclei, of interstitial Zn in ZnSe, H in CaF₂, muonium in MgO and the radicals ZnH, GaO and InO, HSE06's median miss was 5%, with eight within 30%, which passes our bars of 15% and three quarters. r²SCAN's was 5%, and LAK's 6%. But the only Ga and In among them, in GaO and InO, were 46 and 68% too small in HSE06, 30 and 44% in r²SCAN, and 10 and 12% in LAK. We found no measured coupling of a vacancy, or in a film.", "series": "Hyperfine couplings: added H atoms in amorphous Ga₂O₃", "cell": {"name": "cell 8, site 129", "atoms_with_no_defect": "Ga72 O108", "side_Å": 12.96, "film's_density_g/cm³": 5.26}, "charge": "0", "hydrogen_is": "unbonded H", "atoms_within_4_Å_of_the_defect_or_described_below,_by_their_numbers_in_this_cell,_xyz_in_Å": "H 180: 0.00 0.00 0.00; O 101: 1.18 0.54 -2.00; Ga 71: 0.45 -2.50 0.44; O 134: -1.35 -2.22 -0.01; O 79: 2.23 1.39 0.53; O 117: -1.48 -0.39 2.29; O 137: 0.79 -1.71 2.07; O 126: 0.22 1.58 2.32; Ga 53: -1.58 1.43 1.95; Ga 16: 1.54 2.21 -1.08; Ga 4: -0.53 1.00 -2.69; O 88: -2.50 1.54 0.41; O 160: 1.31 -2.41 -1.13; O 99: -0.33 2.52 -1.58; Ga 9: 0.46 -0.17 2.98; O 157: -2.00 -0.15 -2.36; Ga 10: 2.32 -0.95 -1.93; Ga 40: -2.09 -1.92 -1.66; Ga 47: -2.43 -2.00 1.68; O 84: 3.41 -1.10 -0.19; Ga 32: 1.55 2.77 1.73; Ga 50: 3.84 0.54 0.49", "about_this_form": ["This form is a minimum in r²SCAN, but not in HSE06. Relaxing it in HSE06 in our DFT code led to another structure, with a move of 0.7 Å and a formation energy about 0.1 eV lower. All values here, HSE06's included, are at r²SCAN's structure."], "electrons": "one fewer than O²⁻, OH⁻, H⁻ and H₂ need, as with a neutral H atom or a hole on O", "energy_over_the_mean_of_the_two_neighbouring_charges'_forms_(at_−1,_the_one_that_was_searched_as_H⁻_on_metal)_in_HSE06_in_dft,_which_is_positive_if_this_form_is_never_the_stable_one_eV": 2.05, "spin's_spread": {"r²SCAN": 0.012, "LAK": 0.013, "HSE06": 0.011}, "atom_with_the_most_spin_in_its_sphere": {"r²SCAN": "H 180", "LAK": "H 180", "HSE06": "H 180"}, "nuclei,_which_are_any_H_and_the_atoms_with_the_most_spin_or_contact_density": [{"nucleus": "¹H of atom 180", "neighbours_(and_how_many_O_each_metal_has)": "no metal; nearest O at 2.38 and 2.60 Å", "spin_in_s,_p_and_d": {"r²SCAN": "0.360 0.001 0.000", "LAK": "0.363 0.001 0.000", "HSE06": "0.369 0.000 0.000"}, "isotropic_coupling_MHz": {"r²SCAN": 1367, "LAK": 1373, "HSE06": 1392}, "principal_values_MHz": {"r²SCAN": [1364, 1367, 1371], "LAK": [1370, 1373, 1377], "HSE06": [1388, 1391, 1396]}}, {"nucleus": "¹⁷O of atom 101", "neighbours_(and_how_many_O_each_metal_has)": "Ga at 1.88 Å (5 O), Ga at 1.91 Å (4 O), Ga at 1.94 Å (5 O)", "from_the_defect_Å": 2.38, "in_the_perfect_film": "Ga at 1.87 Å (5 O), Ga at 1.90 Å (4 O), Ga at 1.93 Å (5 O)", "moved_from_there_Å": 0.04, "spin_in_s,_p_and_d": {"r²SCAN": "0.003 0.049 0.000", "LAK": "0.003 0.054 0.000", "HSE06": "0.003 0.039 0.000"}, "isotropic_coupling_MHz": {"r²SCAN": -24.6, "LAK": -28.6, "HSE06": -21.6}, "principal_values_MHz": {"r²SCAN": [-14.3, -14.5, -44.9], "LAK": [-17.8, -18.0, -49.8], "HSE06": [-13.2, -13.3, -38.3]}}, {"nucleus": "¹⁷O of atom 134", "neighbours_(and_how_many_O_each_metal_has)": "Ga at 1.83 Å (4 O), Ga at 1.87 Å (4 O), Ga at 2.02 Å (6 O)", "from_the_defect_Å": 2.6, "in_the_perfect_film": "Ga at 1.83 Å (4 O), Ga at 1.87 Å (4 O), Ga at 2.00 Å (6 O)", "moved_from_there_Å": 0.11, "spin_in_s,_p_and_d": {"r²SCAN": "0.002 0.032 0.000", "LAK": "0.002 0.035 0.000", "HSE06": "0.002 0.027 0.000"}, "isotropic_coupling_MHz": {"r²SCAN": -12.3, "LAK": -14.9, "HSE06": -10.7}, "principal_values_MHz": {"r²SCAN": [-5.3, -5.5, -26.1], "LAK": [-7.8, -8.0, -29.1], "HSE06": [-4.8, -5.0, -22.3]}}, {"nucleus": "⁶⁹Ga of atom 71", "neighbours": "O at 1.79, 1.84, 1.87 and 1.87 Å; nearest metal Ga at 2.75 Å", "from_the_defect_Å": 2.57, "in_the_perfect_film": "O at 1.79, 1.83, 1.86 and 1.87 Å; nearest metal Ga at 2.74 Å", "moved_from_there_Å": 0.03, "spin_in_s,_p_and_d": {"r²SCAN": "-0.002 -0.003 0.002", "LAK": "-0.002 -0.003 0.002", "HSE06": "-0.002 -0.002 0.002"}, "isotropic_coupling_MHz": {"r²SCAN": -40.9, "LAK": -41.6, "HSE06": -38.6}, "principal_values_MHz": {"r²SCAN": [-39.0, -41.3, -42.4], "LAK": [-39.9, -41.9, -43.1], "HSE06": [-36.3, -39.4, -40.2]}}, {"nucleus": "⁶⁹Ga of atom 4", "neighbours": "O at 1.80, 1.89, 1.90 and 1.91 Å; nearest metal Ga at 2.89 Å", "from_the_defect_Å": 2.92, "in_the_perfect_film": "O at 1.80, 1.89, 1.89 and 1.90 Å; nearest metal Ga at 2.88 Å", "moved_from_there_Å": 0.03, "spin_in_s,_p_and_d": {"r²SCAN": "-0.001 -0.001 0.000", "LAK": "-0.001 -0.002 0.000", "HSE06": "-0.001 -0.001 0.000"}, "isotropic_coupling_MHz": {"r²SCAN": -16.1, "LAK": -16.8, "HSE06": -14.8}, "principal_values_MHz": {"r²SCAN": [-15.4, -16.2, -16.6], "LAK": [-16.0, -16.7, -17.5], "HSE06": [-14.1, -15.0, -15.3]}}, {"nucleus": "⁶⁹Ga of atom 16", "neighbours": "O at 1.87, 1.93, 1.94, 1.95 and 1.96 Å; nearest metal Ga at 2.87 Å", "from_the_defect_Å": 2.9, "in_the_perfect_film": "O at 1.87, 1.93, 1.93, 1.95 and 1.97 Å; nearest metal Ga at 2.86 Å", "moved_from_there_Å": 0.01, "spin_in_s,_p_and_d": {"r²SCAN": "-0.001 -0.001 0.000", "LAK": "-0.001 -0.001 -0.001", "HSE06": "-0.001 -0.001 0.000"}, "isotropic_coupling_MHz": {"r²SCAN": -13.3, "LAK": -14.7, "HSE06": -11.7}, "principal_values_MHz": {"r²SCAN": [-12.8, -13.5, -13.7], "LAK": [-14.1, -14.8, -15.2], "HSE06": [-11.2, -11.9, -12.1]}}, {"nucleus": "⁶⁹Ga of atom 10", "neighbours": "O at 1.88, 1.91, 1.95, 1.95 and 2.06 Å; nearest metal Ga at 2.87 Å", "from_the_defect_Å": 3.17, "in_the_perfect_film": "O at 1.87, 1.91, 1.95, 1.96 and 2.04 Å; nearest metal Ga at 2.87 Å", "moved_from_there_Å": 0.03, "spin_in_s,_p_and_d": {"r²SCAN": "-0.001 -0.001 0.000", "LAK": "-0.001 -0.001 0.000", "HSE06": "-0.001 -0.001 0.000"}, "isotropic_coupling_MHz": {"r²SCAN": -10.1, "LAK": -12.4, "HSE06": -8.6}, "principal_values_MHz": {"r²SCAN": [-9.5, -10.4, -10.5], "LAK": [-11.6, -12.6, -13.0], "HSE06": [-8.1, -8.8, -8.9]}}], "ESR_pattern's_standard_deviation_mT": {"whole": {"r²SCAN": 24.5, "LAK": 24.6, "HSE06": 24.9}, "without_the_nucleus_that_adds_most": {"r²SCAN": 2.1, "LAK": 2.1, "HSE06": 1.9}}, "run_times": ["r²SCAN single point with spin, and hyperfine couplings, in VASP (181 atoms): 1,821 s on 16 vCPUs (AMD EPYC).", "LAK single point with spin, and hyperfine couplings, in VASP (181 atoms): 1,549 s on 16 vCPUs (AMD EPYC).", "HSE06 single point with spin, and hyperfine couplings, in VASP (181 atoms): 11,436 s on 32 vCPUs (Intel Xeon)."]}